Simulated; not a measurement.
{"formula": "ScRh3As2", "space_group": "C2/m", "property": "plasma frequency and Fermi velocity", "method": {"name": "r²SCAN", "program": "The DFT code and BoltzTraP2 26.3.1", "known_error": "In our tests on 28 metals, its plasma frequencies missed the measured ones by 13% in the median and were mostly too high, most of all in the magnets Fe and FeSn, at 1.7 and 2.6 times the measured."}, "notes": ["BoltzTraP2 interpolated the bands from 557 irreducible k-points. The sums over the Fermi surface are at 300 K, without spin–orbit coupling. The plasma frequency is Drude's, unscreened. All electrons are taken to have one mean free path λ, which isn't calculated. Correlations that make electrons heavier are left out."], "values": {"plasma_frequency_eV": 2.06, "rms_fermi_velocity_1e5_m_per_s": 2.88, "resistivity_times_mean_free_path_1e-16_ohm_m2": 36.9, "lowest_plasma_frequency_eV": 0.97, "highest_plasma_frequency_eV": 2.43, "resistivity_times_mean_free_path_along_best_axis_1e-16_ohm_m2": 25.7, "resistivity_times_mean_free_path_along_worst_axis_1e-16_ohm_m2": 137}, "structure": {"cell": {"a": 16.289, "b": 3.883, "c": 9.57, "beta": 107.81}, "sites": [["Sc", "2a", 0, 0, 0], ["Sc", "4i", 0.1494, 0, 0.6901], ["Rh", "2d", 0, 0.5, 0.5], ["Rh", "4i", 0.0368, 0, 0.3202], ["Rh", "4i", 0.2181, 0, 0.3907], ["Rh", "4i", 0.3175, 0, 0.0477], ["Rh", "4i", 0.3862, 0, 0.8081], ["As", "4i", 0.1924, 0, 0.1281], ["As", "4i", 0.362, 0, 0.5427], ["As", "4i", 0.4554, 0, 0.2162]], "relaxed_in": "r²SCAN", "starting_structure": "a calculated one from the Alexandria database"}, "ground_state": {"method": "r²SCAN", "program": "dft", "energy_above_hull_meV_per_atom": 55, "magnetic_order": "none"}, "notes_on_the_results": {"notes": ["The plasma frequency is 2.43 eV along b, 2.42 at 4° from a and 0.97 at 4° from the normal to the ab plane, with a root mean square of 2.06. On their own k-mesh, these sums have 0.31 states per eV and atom at the Fermi level.", "The resistivity times λ is 25.7 × 10⁻¹⁶ Ω m² at 2° from a, 28.5 along b and 137 at 2° from the normal to the ab plane, with a harmonic mean of 36.9."]}, "run_times": {"this_property": ["r²SCAN single point with band energies, 5 runs (18 atoms, 180 k-points): from 13 s (bands at 86 k-points) to 1.7 min (bands at 320 k-points) on 16 vCPUs, summing to 5.5 min.", "BoltzTraP2, band interpolation and Boltzmann transport, 3 runs (18 atoms, 6 bands): from 3 s (86 irreducible k-points) to 4 s (234 irreducible k-points) on 4 vCPUs (AMD EPYC), summing to 10 s.", "Together these used 89 vCPU-minutes."]}}